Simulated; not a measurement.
{"formula": "Rb2Te3", "space_group": "Pnma", "property": "point defect", "of": {"defect": "Sb on Te's site", "site": ["Te", "4c", 0.376, 0.25, 0.1744]}, "method": {"name": "HSE06 supercell at one k-point, with the atoms held where r²SCAN+rVV10 left them after a search in PBEsol, and corrected for its size", "program": "VASP 6.6.1, with our DFT code for the band gap and the permittivities, our DFT code for the search for higher spins, and pydefect 0.10.1 for the correction"}, "notes": ["VASP then ran HSE06 on three of the defect's structures and on the perfect cell, with the atoms held. Those are the states that were stable in r²SCAN or might become so, and the hybrid hasn't tested any other charge. The valence-band top is the perfect cell's highest level, moved by r²SCAN's step from its k-point to the true top, and the gap of 1.4 eV is HSE06's by our DFT code. These values leave out spin–orbit coupling, which hardly changes the ground state's gap.", "Only the nearest neighbours are listed, so longer bonds may be left out.", "The remaining notes are on the crystal's structure and ground state.", "Without spin–orbit coupling, a narrow gap in r²SCAN+rVV10 of a compound of Sb, Te, Hg or Tl can be too wide as well as too narrow."], "values": {"host_band_gap_eV": 1.39, "stable_charges": null, "transition_levels": [{"charges": "0/-1", "above_valence_band_eV": 0.96, "below_conduction_band_eV": 0.43}]}, "structure": {"cell": {"a": 16.203, "b": 10.618, "c": 4.646}, "sites": [["Rb", "8d", 0.1234, 0.0314, 0.2188], ["Te", "4c", 0.0139, 0.25, 0.7024], ["Te", "4c", 0.2413, 0.25, 0.7822], ["Te", "4c", 0.376, 0.25, 0.1744]], "relaxed_in": "r²SCAN+rVV10", "starting_structure": "a measured one from the Crystallography Open Database"}, "ground_state": {"method": "r²SCAN+rVV10", "program": "our DFT code", "energy_above_hull_meV_per_atom": 0, "magnetic_order": "none"}, "notes_on_the_results": {"notes": ["Charges from +1 to −1 were calculated, in a supercell of 60 atoms whose images lie 10.6 Å apart. There, at one mean-value k-point, away from Γ, VASP relaxed ten defect structures with PBEsol, and then, with r²SCAN+rVV10, the best at each charge that the defect held. A relaxation stops, often at its first step in the second functional, once it is predicted to gain under 4 meV more in the first or 8 meV in the second, and that gain is counted. One that runs out of steps may have up to 50 meV left. The size correction (after Kumagai and Oba) uses a static permittivity of 5.3 to 17.6 by axis. Of three sites it is on the one that is lowest at a charge of −1, by 0.45 and 0.46 eV in PBEsol. Its other charges were started only there, and on another site its levels may differ.", "The level (0/−1) lies 0.96 eV above the valence-band top and 0.43 eV below the conduction-band bottom. It isn't known whether the defect can turn positive.", "At a charge of −1, it has 3 Te at 2.91 to 3.55 Å, where Te had 3 Te at 2.84 to 3.57 Å. At a charge of 0, with one unpaired electron and 60% of the atoms' spin on one Sb, it has 2 Te at 2.85 Å, where Te had 2 Te at 2.84 Å.", "Where a closed shell's last filled and first empty orbitals lay close in energy and were at least partly localised, our DFT code relaxed it in r²SCAN+rVV10 both without spin and as a triplet. For the charge of +1, where they lay 0.18 eV apart, the triplet puts a hole into the valence band, and so isn't counted as a state of the defect; its total energy is 0.08 eV higher than the closed shell's. With the true, wider gap the defect might hold such a triplet, so the spin at +1 is unsure in r²SCAN+rVV10. For the charge of −1, where they lay 0.49 eV apart, the triplet lies 0.56 eV higher than the closed shell once the spread carriers have moved with the band edges (0.39 eV higher before). Our DFT code then ran HSE06 on both spins, each held at its own structure in r²SCAN+rVV10. In HSE06 the triplet at +1 puts a carrier into a band. At the closed shell's structure instead, the triplet puts a carrier into a band. In HSE06 the triplet at −1 is 0.52 eV higher than the closed shell. At the closed shell's structure instead, the triplet lies 0.92 eV higher than the closed shell. No state with opposed spins and no net moment was sought.", "With two or more holes, this defect may have a lower structure than the search found, since the atoms around it can then bond or move in more ways than were tried. So the values that this is likeliest to change aren't given, and the others are for the structures that were found."], "on_the_method": {"known_error": "Only two deep acceptors' levels were checked, which were 0.06 and 0.13 eV deeper than measured."}}, "run_times": {"this_property": ["Our DFT code, r²SCAN single point, 2 runs (20 atoms): 14 s (16 k-points) and 23 s (48 k-points) on 4 vCPUs.", "Our DFT code, r²SCAN single point with band energies, 4 runs (20 atoms, 36 k-points): from 42 s (bands at 4 k-points) to 93 s (bands at 19 k-points) on 4 vCPUs, summing to 5.1 min.", "Our DFT code, HSE06 single point with band energies (20 atoms, 10 k-points, bands at 4 k-points): 2.5 min on 32 vCPUs (Intel Xeon).", "Our DFT code, r²SCAN single point with band energies (20 atoms, 30 k-points, bands at 4 k-points): 60 s on 4 vCPUs (Intel Xeon).", "Our DFT code, r²SCAN DFPT Γ-point phonons, permittivity and Born charges with their ground state (20 atoms, 36 k-points, 108-point k-mesh for the density and further k-points of its own for the field's response): 11 min on 16 vCPUs (Intel Xeon).", "pydefect, finite-size charge corrections, 18 runs: 2 to 4 s each on 4 vCPUs, summing to 53 s.", "Our DFT code, r²SCAN+rVV10 relaxation of a supercell's atoms, to compare its spins, 4 runs (60 atoms, 1 k-point): from 2.9 min (3 steps) to 26 min (spin-polarised, 12 steps) on 4 vCPUs (Intel Xeon), summing to 41 min.", "Our DFT code, HSE06 single point of a supercell, to compare its spins, 6 runs (60 atoms, 1 k-point): from 98 s to 37 min (spin-polarised) on 4 vCPUs (Intel Xeon), summing to 86 min.", "Its runs, timed or not, include those on the perfect crystal, and the semilocal search for the defect's structures."]}}